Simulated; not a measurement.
{"series": "Te on Ge in Si₃Ge", "what_changes": "the dopant's concentration, and with it the shape of its ordered array", "about": "These values are gathered from the members' own records, and the series may have further members that aren't given here. A pair of members is compared in the methods that have both. The methods disagree on it if two put it in opposite orders, each by more than any stated margin, and it's otherwise too close to tell if one is within that margin. Signs are counted likewise. A percentage is null where the mean size is within the margin. Agreement between methods doesn't show that they're right.", "quantities": [{"quantity": "free electrons for each dopant, with holes negative", "methods_and_checks": ["Plane-wave PAW calculations in VASP 6.6.1 (our patched build) of ordered supercells with the undoped lattice, on r²SCAN's structures (with rVV10 in a layered host), with no spin–orbit coupling. Our own script unfolds their bands onto the host's."], "members": [{"member": "1.56% of the Ge sites (1.9×10²⁰ cm⁻³)", "note": "In r²SCAN, TASK and LAK its carriers are neither clearly free nor clearly bound. In r²SCAN, TASK and LAK a band edge isn't well defined."}, {"member": "2.08% of the Ge sites (2.5×10²⁰ cm⁻³)", "note": "In TASK and LAK its carriers are neither clearly free nor clearly bound. In r²SCAN its effect on the Fermi level is uncertain. In TASK and LAK a band edge isn't well defined. In r²SCAN it mixes so much with the band that its mass is rough.", "r²SCAN": 2.0}, {"member": "3.12% of the Ge sites (3.8×10²⁰ cm⁻³)", "note": "In HSE06, r²SCAN and TASK it mixes so much with the band that its mass is rough.", "HSE06": 2.0, "r²SCAN": 2.0, "TASK": 2.0, "LAK": 2.0}, {"member": "6.25% of the Ge sites (7.5×10²⁰ cm⁻³)", "HSE06": 2.0, "r²SCAN": 2.0, "TASK": 2.0, "LAK": 2.0}, {"member": "12.5% of the Ge sites (1.5×10²¹ cm⁻³)", "note": "In HSE06, r²SCAN, TASK and LAK its effect on the Fermi level is uncertain. In LAK it mixes so much with the band that its mass is rough.", "HSE06": 2.0, "r²SCAN": 2.0, "TASK": 2.0, "LAK": 2.0}], "agreement": {"margin": 0.15, "all methods": {"on_each_member's_sign": {"agree": 3, "disagree": 0}, "on_each_pair's_order": {"agree": 0, "disagree": 0, "too_close_to_tell": 3}}, "HSE06 against r²SCAN": {"on_each_member's_sign": {"agree": 3, "disagree": 0}, "on_each_pair's_order": {"agree": 0, "disagree": 0, "too_close_to_tell": 3}, "mean_difference": 0.0, "mean_absolute_difference_as_percent_of_the_mean_size": 0.0, "mean_absolute_difference_in_changes_between_members_as_percent_of_their_mean_size": null}, "TASK against r²SCAN": {"on_each_member's_sign": {"agree": 3, "disagree": 0}, "on_each_pair's_order": {"agree": 0, "disagree": 0, "too_close_to_tell": 3}, "mean_difference": 0.0, "mean_absolute_difference_as_percent_of_the_mean_size": 0.0, "mean_absolute_difference_in_changes_between_members_as_percent_of_their_mean_size": null}, "LAK against r²SCAN": {"on_each_member's_sign": {"agree": 3, "disagree": 0}, "on_each_pair's_order": {"agree": 0, "disagree": 0, "too_close_to_tell": 3}, "mean_difference": 0.0, "mean_absolute_difference_as_percent_of_the_mean_size": 0.0, "mean_absolute_difference_in_changes_between_members_as_percent_of_their_mean_size": null}}}, {"quantity": "the gap between the cell's own filled and empty bands, at the undoped lattice, in eV", "methods_and_checks": ["Plane-wave PAW calculations in VASP 6.6.1 (our patched build) of ordered supercells with the undoped lattice, on r²SCAN's structures (with rVV10 in a layered host), with no spin–orbit coupling. Our own script unfolds their bands onto the host's. It's over the k-points that were run, and counts the dopant's own bands. It's negative where they overlap, and isn't given where the carriers are clearly free or a band is partly filled."], "members": [{"member": "1.56% of the Ge sites (1.9×10²⁰ cm⁻³)", "note": "In r²SCAN, TASK and LAK its carriers are neither clearly free nor clearly bound. In r²SCAN, TASK and LAK a band edge isn't well defined.", "r²SCAN": 0.071, "TASK": 0.149, "LAK": 0.103}, {"member": "2.08% of the Ge sites (2.5×10²⁰ cm⁻³)", "note": "In TASK and LAK its carriers are neither clearly free nor clearly bound. In r²SCAN its effect on the Fermi level is uncertain. In TASK and LAK a band edge isn't well defined. In r²SCAN it mixes so much with the band that its mass is rough.", "TASK": 0.07}, {"member": "3.12% of the Ge sites (3.8×10²⁰ cm⁻³)", "note": "In HSE06, r²SCAN and TASK it mixes so much with the band that its mass is rough."}, {"member": "12.5% of the Ge sites (1.5×10²¹ cm⁻³)", "note": "In HSE06, r²SCAN, TASK and LAK its effect on the Fermi level is uncertain. In LAK it mixes so much with the band that its mass is rough."}]}, {"quantity": "the change in the gap between the host's band edges, at the undoped lattice, in eV", "methods_and_checks": ["Plane-wave PAW calculations in VASP 6.6.1 (our patched build) of ordered supercells with the undoped lattice, on r²SCAN's structures (with rVV10 in a layered host), with no spin–orbit coupling. Our own script unfolds their bands onto the host's. None of these functionals has the carriers' dynamical screening, which narrows a real doped crystal's gap, and only the hybrid has part of their exchange. The gap's narrowing by carriers missed our check: for Si in β-Ga₂O₃ and Zn in GaAs, HSE06 gave only about 12% of that inferred from measurements, and the meta-GGAs about 5%. For 11 isovalent dopants in tetrahedral hosts and In₂O₃, HSE06's change of gap, with the lattice free, always had the measured sign, and a median error of 0.02 eV, or 18% (15 to 34% in the meta-GGAs). It missed our check on the differences between one host's dopants. The array's shape matters. For 147 dopants in two shapes of cell, scaled to one concentration, r²SCAN's change of gap differed by a median of 0.012 eV (28% of it), and for one in ten by over 0.04 eV, or more than its own size. The edges are the host's own, at Γ and at M, and each is the mean of any states that the dopant splits, at one k-point of the cell. Its own states, a split-off one or another valley may lie further into the gap."], "members": [{"member": "1.56% of the Ge sites (1.9×10²⁰ cm⁻³)", "note": "In r²SCAN, TASK and LAK its carriers are neither clearly free nor clearly bound. In r²SCAN, TASK and LAK a band edge isn't well defined."}, {"member": "2.08% of the Ge sites (2.5×10²⁰ cm⁻³)", "note": "In TASK and LAK its carriers are neither clearly free nor clearly bound. In r²SCAN its effect on the Fermi level is uncertain. In TASK and LAK a band edge isn't well defined. In r²SCAN it mixes so much with the band that its mass is rough.", "r²SCAN": -0.148}, {"member": "3.12% of the Ge sites (3.8×10²⁰ cm⁻³)", "note": "In HSE06, r²SCAN and TASK it mixes so much with the band that its mass is rough.", "HSE06": -0.282, "r²SCAN": -0.203, "TASK": -0.251, "LAK": -0.244}, {"member": "6.25% of the Ge sites (7.5×10²⁰ cm⁻³)", "HSE06": -0.33, "r²SCAN": -0.225, "TASK": -0.295, "LAK": -0.264}, {"member": "12.5% of the Ge sites (1.5×10²¹ cm⁻³)", "note": "In HSE06, r²SCAN, TASK and LAK its effect on the Fermi level is uncertain. In LAK it mixes so much with the band that its mass is rough.", "HSE06": -0.499, "r²SCAN": -0.353, "TASK": -0.46, "LAK": -0.408}], "agreement": {"margin": 0.01, "all methods": {"on_each_member's_sign": {"agree": 3, "disagree": 0}, "on_each_pair's_order": {"agree": 3, "disagree": 0}}, "HSE06 against r²SCAN": {"on_each_member's_sign": {"agree": 3, "disagree": 0}, "on_each_pair's_order": {"agree": 3, "disagree": 0}, "mean_difference": -0.11, "mean_absolute_difference_as_percent_of_the_mean_size": 42.3, "mean_absolute_difference_in_changes_between_members_as_percent_of_their_mean_size": 44.7}, "TASK against r²SCAN": {"on_each_member's_sign": {"agree": 3, "disagree": 0}, "on_each_pair's_order": {"agree": 3, "disagree": 0}, "mean_difference": -0.075, "mean_absolute_difference_as_percent_of_the_mean_size": 28.8, "mean_absolute_difference_in_changes_between_members_as_percent_of_their_mean_size": 39.3}, "LAK against r²SCAN": {"on_each_member's_sign": {"agree": 3, "disagree": 0}, "on_each_pair's_order": {"agree": 3, "disagree": 0}, "mean_difference": -0.045, "mean_absolute_difference_as_percent_of_the_mean_size": 17.3, "mean_absolute_difference_in_changes_between_members_as_percent_of_their_mean_size": 10.7}}}, {"quantity": "the change in the gap once the lattice is free, in eV", "methods_and_checks": ["Plane-wave PAW calculations in VASP 6.6.1 (our patched build) of ordered supercells with the undoped lattice, on r²SCAN's structures (with rVV10 in a layered host), with no spin–orbit coupling. Our own script unfolds their bands onto the host's. None of these functionals has the carriers' dynamical screening, which narrows a real doped crystal's gap, and only the hybrid has part of their exchange. The gap's narrowing by carriers missed our check: for Si in β-Ga₂O₃ and Zn in GaAs, HSE06 gave only about 12% of that inferred from measurements, and the meta-GGAs about 5%. For 11 isovalent dopants in tetrahedral hosts and In₂O₃, HSE06's change of gap, with the lattice free, always had the measured sign, and a median error of 0.02 eV, or 18% (15 to 34% in the meta-GGAs). It missed our check on the differences between one host's dopants. The array's shape matters. For 147 dopants in two shapes of cell, scaled to one concentration, r²SCAN's change of gap differed by a median of 0.012 eV (28% of it), and for one in ten by over 0.04 eV, or more than its own size. The edges are the host's own, at Γ and at M, and each is the mean of any states that the dopant splits, at one k-point of the cell. Its own states, a split-off one or another valley may lie further into the gap. To that is added the undoped host's change of gap, in r²SCAN, under the strain that would free the doped cell."], "members": [{"member": "1.56% of the Ge sites (1.9×10²⁰ cm⁻³)", "note": "In r²SCAN, TASK and LAK its carriers are neither clearly free nor clearly bound. In r²SCAN, TASK and LAK a band edge isn't well defined."}, {"member": "3.12% of the Ge sites (3.8×10²⁰ cm⁻³)", "note": "In HSE06, r²SCAN and TASK it mixes so much with the band that its mass is rough.", "HSE06": -0.287, "r²SCAN": -0.208, "TASK": -0.256, "LAK": -0.249}, {"member": "6.25% of the Ge sites (7.5×10²⁰ cm⁻³)", "HSE06": -0.331, "r²SCAN": -0.225, "TASK": -0.295, "LAK": -0.265}, {"member": "12.5% of the Ge sites (1.5×10²¹ cm⁻³)", "note": "In HSE06, r²SCAN, TASK and LAK its effect on the Fermi level is uncertain. In LAK it mixes so much with the band that its mass is rough.", "HSE06": -0.491, "r²SCAN": -0.345, "TASK": -0.452, "LAK": -0.4}], "agreement": {"margin": 0.01, "all methods": {"on_each_member's_sign": {"agree": 3, "disagree": 0}, "on_each_pair's_order": {"agree": 3, "disagree": 0}}, "r²SCAN against HSE06": {"on_each_member's_sign": {"agree": 3, "disagree": 0}, "on_each_pair's_order": {"agree": 3, "disagree": 0}, "mean_difference": 0.11, "mean_absolute_difference_as_percent_of_the_mean_size": 29.8, "mean_absolute_difference_in_changes_between_members_as_percent_of_their_mean_size": 32.8}, "TASK against HSE06": {"on_each_member's_sign": {"agree": 3, "disagree": 0}, "on_each_pair's_order": {"agree": 3, "disagree": 0}, "mean_difference": 0.0353, "mean_absolute_difference_as_percent_of_the_mean_size": 9.6, "mean_absolute_difference_in_changes_between_members_as_percent_of_their_mean_size": 3.9}, "LAK against HSE06": {"on_each_member's_sign": {"agree": 3, "disagree": 0}, "on_each_pair's_order": {"agree": 3, "disagree": 0}, "mean_difference": 0.065, "mean_absolute_difference_as_percent_of_the_mean_size": 17.6, "mean_absolute_difference_in_changes_between_members_as_percent_of_their_mean_size": 26.0}}}, {"quantity": "the lattice's mean linear strain over the dopants' density, in Å³", "methods_and_checks": [{"for": ["1.56% of the Ge sites (1.9×10²⁰ cm⁻³)"], "about": "r²SCAN in VASP 6.6.1 (our patched build): the stress of an ordered supercell, relaxed at the undoped lattice, over the host's stiffness. Against measured lattices, for 17 dopants in Si, Ge, diamond, GaAs, GaSb and two oxides, the median error in the strain over the dopants' density was 0.25 Å³, or 9%, with every sign right, which passed our check. In those oxides, Nb's in SrTiO₃ was 1% too large, and Sn's in In₂O₃ 37% too small. It has no layered host."}, {"for": ["3.12% of the Ge sites (3.8×10²⁰ cm⁻³)", "6.25% of the Ge sites (7.5×10²⁰ cm⁻³)", "12.5% of the Ge sites (1.5×10²¹ cm⁻³)"], "about": "r²SCAN in VASP 6.6.1 (our patched build): the stress of an ordered supercell, relaxed at the undoped lattice, over the host's stiffness. Against measured lattices, for 17 dopants in Si, Ge, diamond, GaAs, GaSb and two oxides, the median error in the strain over the dopants' density was 0.25 Å³, or 9%, with every sign right, which passed our check. In those oxides, Nb's in SrTiO₃ was 1% too large, and Sn's in In₂O₃ 37% too small. It has no layered host. "}], "members": [{"member": "1.56% of the Ge sites (1.9×10²⁰ cm⁻³)", "note": "In r²SCAN, TASK and LAK its carriers are neither clearly free nor clearly bound. In r²SCAN, TASK and LAK a band edge isn't well defined.", "r²SCAN": 2.77}, {"member": "3.12% of the Ge sites (3.8×10²⁰ cm⁻³)", "note": "In HSE06, r²SCAN and TASK it mixes so much with the band that its mass is rough.", "r²SCAN": 2.77}, {"member": "6.25% of the Ge sites (7.5×10²⁰ cm⁻³)", "r²SCAN": 2.97}, {"member": "12.5% of the Ge sites (1.5×10²¹ cm⁻³)", "note": "In HSE06, r²SCAN, TASK and LAK its effect on the Fermi level is uncertain. In LAK it mixes so much with the band that its mass is rough.", "r²SCAN": 2.99}]}, {"quantity": "the Fermi level's depth into the conduction band, in eV", "methods_and_checks": ["Plane-wave PAW calculations in VASP 6.6.1 (our patched build) of ordered supercells with the undoped lattice, on r²SCAN's structures (with rVV10 in a layered host), with no spin–orbit coupling. Our own script unfolds their bands onto the host's. The rise of the absorption edge, or of the Fermi level over the valence edge, missed our check: for 10 donors in oxides and GaN, HSE06's was always above the measured one, by a median of 0.24 eV, or 82%, and the meta-GGAs' by 0.23 to 0.29 eV. It had the right order in 39 of the 41 pairs of one lab's samples that differ by over 0.05 eV. Between two shapes of cell, for 120 donors and acceptors in r²SCAN, the dopant's effect on the Fermi level differed by a median of 0.006 eV (2% of its depth), and for one in ten by over 0.04 eV (9%). Its effect on the mass differed by under 4% of the mass for nine in ten."], "members": [{"member": "2.08% of the Ge sites (2.5×10²⁰ cm⁻³)", "note": "In TASK and LAK its carriers are neither clearly free nor clearly bound. In r²SCAN its effect on the Fermi level is uncertain. In TASK and LAK a band edge isn't well defined. In r²SCAN it mixes so much with the band that its mass is rough.", "r²SCAN": 0.303}, {"member": "3.12% of the Ge sites (3.8×10²⁰ cm⁻³)", "note": "In HSE06, r²SCAN and TASK it mixes so much with the band that its mass is rough.", "HSE06": 0.535, "r²SCAN": 0.488, "TASK": 0.556}, {"member": "12.5% of the Ge sites (1.5×10²¹ cm⁻³)", "note": "In HSE06, r²SCAN, TASK and LAK its effect on the Fermi level is uncertain. In LAK it mixes so much with the band that its mass is rough.", "HSE06": 0.946, "r²SCAN": 0.881, "TASK": 1.003, "LAK": 0.841}], "agreement": {"margin": 0.03, "all methods": {"on_each_member's_sign": {"agree": 2, "disagree": 0}, "on_each_pair's_order": {"agree": 1, "disagree": 0}}, "HSE06 against r²SCAN": {"on_each_member's_sign": {"agree": 2, "disagree": 0}, "on_each_pair's_order": {"agree": 1, "disagree": 0}, "mean_difference": 0.056, "mean_absolute_difference_as_percent_of_the_mean_size": 8.2, "mean_absolute_difference_in_changes_between_members_as_percent_of_their_mean_size": 4.6}, "TASK against r²SCAN": {"on_each_member's_sign": {"agree": 2, "disagree": 0}, "on_each_pair's_order": {"agree": 1, "disagree": 0}, "mean_difference": 0.095, "mean_absolute_difference_as_percent_of_the_mean_size": 13.9, "mean_absolute_difference_in_changes_between_members_as_percent_of_their_mean_size": 13.7}}}, {"quantity": "the electrons' optical mass, in free electron masses", "methods_and_checks": ["Plane-wave PAW calculations in VASP 6.6.1 (our patched build) of ordered supercells with the undoped lattice, on r²SCAN's structures (with rVV10 in a layered host), with no spin–orbit coupling. Our own script unfolds their bands onto the host's. The masses missed our check against measured plasma energies: for 10 pairs of host and dopant, HSE06's median error was 32%, and the meta-GGAs' 19 to 34%. In HSE06, Mo in In₂O₃ got no mass, and counts as a miss. P in Ge was within 1%, Sn in In₂O₃ about 10% too light, C in GaAs 45% too heavy, and Nb in SrTiO₃ 65% too light. Two labs' masses for Al in ZnO themselves differ by a factor of 1.8. Between two shapes of cell, for 120 donors and acceptors in r²SCAN, the dopant's effect on the Fermi level differed by a median of 0.006 eV (2% of its depth), and for one in ten by over 0.04 eV (9%). Its effect on the mass differed by under 4% of the mass for nine in ten."], "members": [{"member": "2.08% of the Ge sites (2.5×10²⁰ cm⁻³)", "note": "In TASK and LAK its carriers are neither clearly free nor clearly bound. In r²SCAN its effect on the Fermi level is uncertain. In TASK and LAK a band edge isn't well defined. In r²SCAN it mixes so much with the band that its mass is rough.", "r²SCAN": 0.473}, {"member": "3.12% of the Ge sites (3.8×10²⁰ cm⁻³)", "note": "In HSE06, r²SCAN and TASK it mixes so much with the band that its mass is rough.", "HSE06": 0.438, "r²SCAN": 0.457, "TASK": 0.446}, {"member": "12.5% of the Ge sites (1.5×10²¹ cm⁻³)", "note": "In HSE06, r²SCAN, TASK and LAK its effect on the Fermi level is uncertain. In LAK it mixes so much with the band that its mass is rough.", "HSE06": 0.451, "r²SCAN": 0.484, "TASK": 0.474, "LAK": 0.508}], "agreement": {"margin": 0.04, "all methods": {"on_each_member's_sign": {"agree": 2, "disagree": 0}, "on_each_pair's_order": {"agree": 0, "disagree": 0, "too_close_to_tell": 1}}, "HSE06 against r²SCAN": {"on_each_member's_sign": {"agree": 2, "disagree": 0}, "on_each_pair's_order": {"agree": 0, "disagree": 0, "too_close_to_tell": 1}, "mean_difference": -0.026, "mean_absolute_difference_as_percent_of_the_mean_size": 5.5, "mean_absolute_difference_in_changes_between_members_as_percent_of_their_mean_size": null}, "TASK against r²SCAN": {"on_each_member's_sign": {"agree": 2, "disagree": 0}, "on_each_pair's_order": {"agree": 0, "disagree": 0, "too_close_to_tell": 1}, "mean_difference": -0.0105, "mean_absolute_difference_as_percent_of_the_mean_size": 2.2, "mean_absolute_difference_in_changes_between_members_as_percent_of_their_mean_size": null}}}, {"quantity": "the electrons' optical mass over that of the undoped host's rigid bands with as many, less one, in %", "methods_and_checks": ["Plane-wave PAW calculations in VASP 6.6.1 (our patched build) of ordered supercells with the undoped lattice, on r²SCAN's structures (with rVV10 in a layered host), with no spin–orbit coupling. Our own script unfolds their bands onto the host's. Between two shapes of cell, for 120 donors and acceptors in r²SCAN, the dopant's effect on the Fermi level differed by a median of 0.006 eV (2% of its depth), and for one in ten by over 0.04 eV (9%). Its effect on the mass differed by under 4% of the mass for nine in ten."], "members": [{"member": "2.08% of the Ge sites (2.5×10²⁰ cm⁻³)", "note": "In TASK and LAK its carriers are neither clearly free nor clearly bound. In r²SCAN its effect on the Fermi level is uncertain. In TASK and LAK a band edge isn't well defined. In r²SCAN it mixes so much with the band that its mass is rough.", "r²SCAN": 10.0}, {"member": "3.12% of the Ge sites (3.8×10²⁰ cm⁻³)", "note": "In HSE06, r²SCAN and TASK it mixes so much with the band that its mass is rough.", "HSE06": 2.0, "r²SCAN": 3.0, "TASK": 3.0}, {"member": "12.5% of the Ge sites (1.5×10²¹ cm⁻³)", "note": "In HSE06, r²SCAN, TASK and LAK its effect on the Fermi level is uncertain. In LAK it mixes so much with the band that its mass is rough.", "HSE06": 4.0, "r²SCAN": 7.0, "TASK": 4.0, "LAK": 8.0}], "agreement": {"margin": 8.0, "all methods": {"on_each_member's_sign": {"agree": 0, "disagree": 0, "too_close_to_tell": 2}, "on_each_pair's_order": {"agree": 0, "disagree": 0, "too_close_to_tell": 1}}, "HSE06 against r²SCAN": {"on_each_member's_sign": {"agree": 0, "disagree": 0, "too_close_to_tell": 2}, "on_each_pair's_order": {"agree": 0, "disagree": 0, "too_close_to_tell": 1}, "mean_difference": -2.0, "mean_absolute_difference_as_percent_of_the_mean_size": null, "mean_absolute_difference_in_changes_between_members_as_percent_of_their_mean_size": null}, "TASK against r²SCAN": {"on_each_member's_sign": {"agree": 0, "disagree": 0, "too_close_to_tell": 2}, "on_each_pair's_order": {"agree": 0, "disagree": 0, "too_close_to_tell": 1}, "mean_difference": -1.5, "mean_absolute_difference_as_percent_of_the_mean_size": null, "mean_absolute_difference_in_changes_between_members_as_percent_of_their_mean_size": null}}}]}